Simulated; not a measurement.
{"title": "A matched pair for the selective deposition of HfO₂: Hf(NEtMe)₄, with no inhibitor, on Cu(111) and on AlN", "precursor": "Hf(NEtMe)₄ [tetrakis(ethylmethylamido)hafnium]", "series": ["Selective deposition: each precursor, with no inhibitor, on two surfaces. The first is bare Cu(111), and the second is AlN(0001), with NH₂ on three in four of the top Al atoms and NH₃ on the rest", "Selective deposition: Hf(NEtMe)₄ [tetrakis(ethylmethylamido)hafnium], with no inhibitor, on two surfaces. The first is bare Cu(111), and the second is each member in turn"], "method": "Plane-wave PAW DFT, on periodic slabs. Learned potentials quenched any glass and proposed the poses and paths, and r²SCAN+rVV10 refined the lowest, so it gives the structures, bond lengths and charges. The other functionals' energies are single points on those structures, with hybrids only where the slab has a gap. A lower pose or path may exist, and only a few sorts of first reaction were searched.", "known_errors": "Such calculations failed our test of whether they predict a measured selectivity. A kinetic rule, which we fixed beforehand, turned their energies into a call of growth on one surface, on the other, or with no selectivity. It was right for 22 of 50 published cases (44%), where always saying “no selectivity” is right for 25. Of the 25 selective cases it got 6 and had 3 backwards, and it called 9 of the other 25 selective. Where all the functionals agreed it was right for 19 of 38. On 24 further cases it got 11, as does that same guess. This tests the slabs, the energies and that rule together, and says nothing of any one energy's accuracy. The simpler comparisons of rates that are given here weren't tested themselves, and neither they nor the methods' agreement should be read as a forecast of whether or where a film grows. Each surface is one small, ideal patch, which is taken to stay as it is. A rate is that of the most reactive site that was found, however scarce, so a face with few such sites can seem as reactive as one with many. Steps, grain boundaries, dirt, later reactions, the precursor's decomposition in the gas and the growth of nuclei are left out, so a ratio of first steps' rates isn't a film's selectivity. This method's transition states missed our check against measurements: r²SCAN+rVV10 put 18 of 19, mostly of small molecules on silicon and metals, lower against the gas than experiments do, and was off by 0.38 eV on average (76% of their mean size, or 3.7 decades in a rate at 250 °C), and rev-vdW-DF2 by 0.30 eV (59%). A second check judged r²SCAN+rVV10's mean errors by pass marks that we fixed beforehand. Its measurements are mostly of small molecules, and its desorptions mostly of weakly bound ones, near 200 K. The 55 free-energy barriers to desorption from metals were 22% off, mostly too high, which passes, but is no better than guessing one value for all (rev-vdW-DF2 was 30% off, mostly too low, and misses). Without Au and Ag r²SCAN+rVV10's error is 32%, which would miss. The 31 on bare oxides and graphite were 18% off, which passes (rev-vdW-DF2 was 29% off, and misses). The 20 prefactors of desorption were 1.5 decades off, mostly too high, which only just passes, but is no better than guessing one value for all. The 16 free-energy barriers to a first reaction on metals were 26% off, mostly too low, which misses (rev-vdW-DF2 was 26% off, mostly too low, and misses). The 14 free-energy barriers to a layer's decomposition on metals were 51% off, mostly too high, which misses, and is no better than guessing one value for all (rev-vdW-DF2 was 50% off, and misses). The worst was four times too high, in a perfect layer that left its fragments no free site, and 3 more layers gave no value. The 10 chances that a precursor reacts at a collision were 4.2 decades off, too high in 8, which misses, and is no better than guessing one value for all (rev-vdW-DF2 was 4.0 decades off, too high in 8, and misses). About half of those references are our estimates from the dose that saturates a face, whereas the calculation is for its best site. The 12 chances that H₂ or CH₄ reacts at a collision with a metal were 1.6 decades off, too high in 12, which passes (rev-vdW-DF2 was 1.0 decades off, too high in 10, and passes). The 43 full layers' densities were 27% off, which misses. On metals the outcome was right for 42 of 43 molecules that react on heating, and 18 of 27 that leave whole, which misses. Another 5 of its slowest cases hadn't ended. No rate was checked for a precursor of Mo, Ru or Hf, on a native oxide, or for any precursor on a layer.", "definitions": "Energies are electronic ones, in eV, with no zero-point term. A binding energy, a top and a reaction energy count from the surface and the molecule apart, and are negative where they lie lower. A reaction's top is its highest saddle, or what stands in for one, and its products may lie higher still. Its barrier is that top above the whole molecule's bound state, as it's given. No barrier was searched between that state and the gas or a path's start, so the desorption barrier is taken as the binding's size. A reaction's values are those of the site where its path was followed, and its product may lie lower at another. A table of the fastest reaction's rates takes each method's own fastest at each temperature. A star marks what is bound to the surface, and ·H a molecule or ligand that has taken up a hydrogen.", "rates": {"about": "Rates are by transition-state theory, from each named method's energies on r²SCAN+rVV10's structures, with a value for each temperature. The spread is the range of the methods' logarithms. rev-vdW-DF2 and optB88-vdW are close kin, so their agreement shows little. Gases are ideal, with their translation, rigid rotation, symmetry number and spin. Calculated vibrations are r²SCAN+rVV10's harmonic ones, of the whole molecule and of the surface's light atoms that it engages. A small imaginary one counts as real, and any under 50 cm⁻¹ is raised to that. Estimated vibrations come from a rule of ours, which turns a gas's rigid motions into soft vibrations and is fitted to calculated ones, so their prefactors are only typical ones. On 919 calculated states, most of them outside that fit, it misses the free energy's thermal part by 12% on average (about 13-fold in a rate at 280 °C), and by far more with bulky ligands, so it's shifted to match a like calculated state where there is one. Every site is taken to cover 0.2 nm², to match the calculated one, to ignore its neighbours and to trap each molecule that strikes it while it's empty. Desorption follows from that by detailed balance. “At once” marks a constant over kT/h, about 10¹³ s⁻¹, where this theory fails and no spread is given. A reaction's rate is how fast an unreacted site is converted for good, if that were its only reaction. A product can fall back until its by-product leaves, or until a further step uses it up, which is assumed to take a second. Only the time that a site spends unreacted is counted, so a rate can exceed that step's. An H atom that splits off an arriving molecule on a metal is assumed not to return. The rate includes the wait for a molecule, so it can't exceed the collisions, and methods that all reach that limit may still differ on the barrier. Tunnelling, other conformers and a weakly bound molecule's free gliding are left out, so the spread isn't the whole error. These are single steps on an ideal face, and not rates of growth.", "celsius": [150, 250, 350], "pressures_Pa": {"precursor": 10}}, "surfaces": {"Cu(111)": {"is": "bare Cu(111)", "work_function_eV": {"r²SCAN+rVV10": 4.94}}, "AlN": {"is": "AlN(0001), with NH₂ on three in four of the top Al atoms and NH₃ on the rest", "note": "The slab is undoped, so the field of the crystal's spontaneous polarisation isn't screened by carriers. Its lowest empty level lies at its back, which narrows its gap and can take an adsorbate's electron.", "slab's_band_edges_from_the_vacuum_eV": {"r²SCAN+rVV10": {"highest_filled": -5.23, "lowest_empty": -2.34}, "HSE06-D3(BJ)": {"highest_filled": -5.87, "lowest_empty": -2.4}}}}, "precursor_on_the_clean_surfaces": {"Cu(111)": {"cell": "1.48 nm², 108 atoms before the gas, 3×3 k-points and 510 eV", "whole_molecule": {"held_by": "3 bonds between its Hf and the face's Cu and 2 bonds between its N and the face's Cu", "shortest_distances_Å": {"its Hf to the face's Cu": 3.02, "its N to the face's Cu": 2.22}, "its_most_stretched_bond": "Hf–N, by 4%", "bader_charge_of_the_bound_molecule_e": 0.11, "binding_energy_eV": {"r²SCAN+rVV10": -1.93, "rev-vdW-DF2": -1.32, "optB88-vdW": -1.54, "spread": "0.61 eV (32%)"}, "vibrations": "calculated", "desorption": {"log10_prefactor_per_second_at_250_C": 21.7, "log10_rate_constant_per_second": {"r²SCAN+rVV10": [-0.3, 3.9, 6.7], "rev-vdW-DF2": [6.9, 9.7, 11.6], "optB88-vdW": [4.3, 7.7, 9.9], "spread": [7.2, 5.8, 4.9]}}}, "fastest_reaction_by_r²SCAN+rVV10_at_250_C": {"equation": "Hf(NEtMe)₄ → C₁₂H₃₁HfN₄* + H*, by C–H scission", "doubts": ["Some of these results are doubtful; see the notes after them."], "sort": "scission of one of its C–H bonds", "lengths_at_its_top_Å": {"C–H, parting": 1.64}, "bader_charge_of_the_gas's_atoms_at_its_end_e": 0.3, "barrier_eV": {"r²SCAN+rVV10": 0.6, "rev-vdW-DF2": 0.56, "optB88-vdW": 0.61, "spread": "0.05 eV (8%)"}, "top_eV": {"r²SCAN+rVV10": -1.33, "rev-vdW-DF2": -0.76, "optB88-vdW": -0.93, "spread": "0.57 eV (43%)"}, "reaction_energy_eV": {"r²SCAN+rVV10": -1.64, "rev-vdW-DF2": -1.05, "optB88-vdW": -1.23, "spread": "0.59 eV (36%)"}, "vibrations": "calculated and estimated", "log10_prefactor_per_second_at_250_C": 13.6, "notes_on_the_results": {"doubts": ["By r²SCAN+rVV10 at 250 °C its H could return within a second, so its rate holds only if that H is carried off."]}}, "log10_rate_of_the_fastest_reaction_per_site_per_second": {"r²SCAN+rVV10": [4.1, 4.1, 4.0], "rev-vdW-DF2": [4.1, 3.6, 2.6], "optB88-vdW": [4.1, 4.0, 3.7], "spread": [0.0, 0.5, 1.4]}, "other_reactions": [{"equation": "Hf(NEtMe)₄ → Hf(NEtMe)₃* + NEtMe*", "doubts": ["Some of these results are doubtful; see the notes after them."], "r²SCAN+rVV10": {"top_eV": -1.52, "reaction_energy_eV": -2.09}, "notes_on_the_results": {"doubts": ["At 250 °C its product mostly falls back.", "Its reaction energy is that of a lower form of the product, to which no way was calculated."]}}]}, "AlN": {"cell": "1.00 nm², 144 atoms before the gas, 1×1 k-points and 510 eV", "doubts": ["Some of these results are doubtful; see the notes after them."], "whole_molecule": {"held_by": "no bond or hydrogen bond, going by distances", "shortest_distances_Å": {"its H to the face's H": 2.17}, "bader_charge_of_the_bound_molecule_e": -0.02, "binding_energy_eV": {"r²SCAN+rVV10": -0.99, "rev-vdW-DF2": -0.88, "optB88-vdW": -1.31, "HSE06-D3(BJ)": -1.04, "ωB97M-V": -1.13, "spread": "0.43 eV (43%)"}, "vibrations": "calculated", "desorption": {"log10_prefactor_per_second_at_250_C": 19.9, "log10_rate_constant_per_second": {"r²SCAN+rVV10": [9.3, 11.3, 12.7], "rev-vdW-DF2": [10.6, 12.4, "at once"], "optB88-vdW": [5.5, 8.3, 10.1], "HSE06-D3(BJ)": [8.7, 10.9, 12.3], "ωB97M-V": [7.6, 10.0, 11.5], "spread": [5.1, 4.1, null]}}}, "fastest_reaction_by_r²SCAN+rVV10_at_250_C": {"equation": "N–H* + Hf(NEtMe)₄ → N–Hf(NEtMe)₃* + HNEtMe", "doubts": ["Some of these results are doubtful; see the notes after them."], "sort": "exchange of its NEtMe with the face's N–H", "lengths_at_its_top_Å": {"N–H, parting": 1.32, "H–N, forming": 1.29, "Hf–N, forming": 2.89}, "barrier_eV": {"r²SCAN+rVV10": 0.96, "rev-vdW-DF2": 1.07, "optB88-vdW": 1.07, "HSE06-D3(BJ)": 1.04, "ωB97M-V": 1.02, "spread": "0.11 eV (11%)"}, "top_eV": {"r²SCAN+rVV10": -0.04, "rev-vdW-DF2": 0.18, "optB88-vdW": -0.24, "HSE06-D3(BJ)": 0.0, "ωB97M-V": -0.11, "spread": "0.42 eV"}, "reaction_energy_with_the_by_product_in_the_gas_eV": {"r²SCAN+rVV10": 0.27, "rev-vdW-DF2": 0.38, "optB88-vdW": 0.1, "HSE06-D3(BJ)": 0.18, "ωB97M-V": 0.12, "spread": "0.28 eV (104%)"}, "the_same_with_the_product_settled_to_a_lower_form_which_the_rates_do_not_use_eV": {"r²SCAN+rVV10": -1.39, "rev-vdW-DF2": -1.06, "optB88-vdW": -1.39, "HSE06-D3(BJ)": -1.51, "ωB97M-V": -1.7, "spread": "0.64 eV (46%)"}, "desorption_barrier_of_the_by_product_eV": {"r²SCAN+rVV10": 0.44, "rev-vdW-DF2": 0.33, "optB88-vdW": 0.49, "HSE06-D3(BJ)": 0.33, "ωB97M-V": 0.48, "spread": "0.16 eV (36%)"}, "vibrations": "calculated", "log10_prefactor_per_second_at_250_C": 11.2, "notes_on_the_results": {"doubts": ["On its path the molecule comes near its periodic image, so the values include that contact."]}}, "log10_rate_of_the_fastest_reaction_per_site_per_second": {"r²SCAN+rVV10": [-4.8, -4.8, -4.8], "rev-vdW-DF2": [-7.4, -6.9, -6.6], "optB88-vdW": [-2.4, -2.8, -3.2], "HSE06-D3(BJ)": [-5.3, -5.2, -5.1], "ωB97M-V": [-3.9, -4.1, -4.2], "spread": [5.0, 4.1, 3.4]}, "notes_on_the_results": {"doubts": ["The bound molecule comes within 2.7 Å of its periodic image, so its energy includes that contact."]}}}, "comparison": {"about": "These are calculated steps on ideal slabs, and no forecast of whether or where a film grows, even where the methods agree. A rule that we built on such steps called 22 of 50 published cases of selective deposition rightly (44%), where always saying “no selectivity” gets 25. What follows comes from the same states as the rates above. The precursor's uptake is how often an empty site gains it for at least a second. Where the bound molecule stays that long, every collision is assumed to count, less any that a calculated saddle before that state turns back. Otherwise it's the collisions times the chance of its likeliest reaction that leaves its central atom there. It has a range where a product can fall back or carry that atom off, or where the whole molecule, if it ignored its neighbours, would fill most sites but leaves within a second, as the further step that uses that state up takes a second or no time. Where r²SCAN+rVV10 has a by-product leave within that second, its calculated exit is the further step, and gives no range.", "log10_of_the_precursor's_uptake_on_Cu(111)_over_that_on_AlN": {"r²SCAN+rVV10": [8.9, 8.9, 8.8], "rev-vdW-DF2": [11.5, 10.6, 9.1], "optB88-vdW": [6.5, 6.9, 6.8], "spread": [5.0, 3.7, 2.3]}, "at_250_C": "By r²SCAN+rVV10, on Cu(111) the precursor is taken up by reacting (Hf(NEtMe)₄ → C₁₂H₃₁HfN₄* + H*, by C–H scission), at about 10^4 s⁻¹. On Cu(111) that holds only if the H that it loses doesn't return. On AlN the precursor is taken up by reacting (N–H* + Hf(NEtMe)₄ → N–Hf(NEtMe)₃* + HNEtMe), at about 10^-5 s⁻¹. Its calculated uptake is at least tenfold faster on Cu(111) by all 3 methods."}, "run_times": {"about": "Measured hours of all the calculations that this pair draws on, most of which other records share. A card is a GPU.", "programs": ["dft", "dft", "PET-MAD-S 1.6.0", "simple-dftd3 1.7"], "r²SCAN+rVV10": {"core_hours": 1124.26}, "rev-vdW-DF2": {"core_hours": 55.8}, "optB88-vdW": {"core_hours": 48.96}, "HSE06-D3(BJ)": {"core_hours": 11.49, "card_hours": 0.01}, "ωB97M-V": {"core_hours": 26.87, "card_hours": 0.01}, "searches, and other runs": {"core_hours": 210.65, "card_hours": 0.06}}}